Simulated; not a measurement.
{"formula": "NiPt", "space_group": "P-6m2", "property": "magnetic ground state among collinear orders", "method": {"name": "r²SCAN", "program": "dft", "known_error": "On metals of V to Ni other than oxides and halides in our tests, it told rightly whether a magnet has a net moment or is an antiferromagnet in 82 of 96, made strong magnets' net moments 14% too large on average, and gave moments to 13 of 22 that have no magnetic order. Its competing phases and elements may have used any of our builds. Put on one zero, their energies agreed within 0.13 meV per atom in nine of ten, but about one magnetic run in fifty ended in another state."}, "notes": ["The moments are spins alone, and a site's is that within a sphere whose radius is about 0.4 of its atom's shortest bond.", "The values with spin–orbit coupling rest on a further run, with no atom moved and the spins started along c. All the others leave it out.", "Moments that are too large can reverse the polarisation's sign, as they do in iron.", "In our tests r²SCAN made most magnetic metals' net moments too large, a few by over half. A weak moment can be several times too large, and even a large one may not be real."], "caution": "Some of these results are doubtful; see the notes after them.", "structure": {"cell": {"a": 2.72, "c": 4.159}, "sites": [["Ni", "1a", 0, 0, 0], ["Pt", "1d", "1/3", "2/3", 0.5]], "relaxed_in": "r²SCAN", "starting_structure": "a calculated one from the Open Quantum Materials Database"}, "values": {"magnetic_order": "ferromagnetic", "kind_of_order_is_decided_in_this_method": true, "net_moment_μB_per_formula_unit": 1.19, "magnetisation_T": 0.52, "site_moments_μB": {"Ni": 0.95, "Pt": 0.32}, "spin_polarisation_at_fermi_level_percent": -69, "with_spin_orbit": {"sizes_of_spin_moments_μB": {"Ni": 0.93, "Pt": 0.3}, "net_spin_moment_μB_per_formula_unit": 1.15}, "without_it_on_the_same_k_points": {"sizes_of_spin_moments_μB": {"Ni": 0.95, "Pt": 0.31}, "net_spin_moment_μB_per_formula_unit": 1.18}, "list_of_orders": [{"order": "parallel spins", "energy_meV_per_magnetic_atom": 0}, {"order": "spins opposed in 1/3 of the Ni–Ni pairs at 2.72 Å, none at 4.16 Å and 2/3 at 4.71 Å", "energy_meV_per_magnetic_atom": 52}, {"order": "spins opposed in 2/3 of the Ni–Ni pairs at 2.72 Å, all at 4.16 Å and 2/3 at 4.71 Å", "energy_meV_per_magnetic_atom": 58}, {"order": "spins opposed in 2/3 of the Ni–Ni pairs at 2.72 Å, none at 4.16 Å and 2/3 at 4.71 Å", "energy_meV_per_magnetic_atom": 80}]}, "measured": ["Measured on Ni0.5Pt0.5 (alloy, Fm-3m): ordered moment 0.28 μB (for Ni, magnetic diffuse neutron scattering).", "Measured on Ni0.5Pt0.5 (alloy, Fm-3m): ordered moment 0.17 μB (for Pt, magnetic diffuse neutron scattering).", "Measured on NiPt (disordered, Fm-3m): saturation moment per atom 0.25 μB (disordered, vibrating sample magnetometer).", "Measured on Ni0.5Pt0.5 (alloy, Fm-3m): saturation moment per atom 0.22 μB (average moment per atom)."], "ground_state": {"method": "r²SCAN", "program": "dft", "energy_above_hull_meV_per_atom": 103}, "notes_on_the_results": {"notes": ["By their coarse meshes of k-points, the list's energies can be several meV off.", "The polarisation is averaged over about 0.1 eV, and is negative since it favours the minority spin.", "The crystal lies 103 meV per atom above another structure of this formula, one from the Materials Project in space group P4/mmm.", "This is the lowest state found from ten collinear starts. The list's distances and energies, per Ni, are from rougher runs with fewer k-points, on the structure relaxed from parallel spins. With the two compared states relaxed and with the full k-points, the best other state of short period (spins opposed in 2/3 of the pairs at 2.72 Å, all at 4.16 Å and 2/3 at 4.71 Å) lies 54 meV per Ni higher. An order that turns over less often, as with two layers up and two down, or unevenly, as with one spin in four, lies closer to parallel spins, at +44 meV per Ni with the full k-points, but isn't counted as the best other state. The list leaves out further states, from +88 up."]}}